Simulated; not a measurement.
{"formula": "Mg2TeS", "space_group": "R3m", "property": "Seebeck coefficient against doping and temperature", "of": {"carriers": "holes"}, "method": {"name": "Boltzmann equation at a constant relaxation time, on r²SCAN's bands with spin–orbit coupling and without rVV10", "program": "The DFT code and BoltzTraP2 26.3.1", "known_error": "In our only tests with gaps over 1 eV in r²SCAN, on three oxides and TiCoSb, whose gaps reach 2.2 eV, it fell short of all 14 measured coefficients, typically by a third."}, "notes": ["BoltzTraP2 interpolated the bands from 128 k-points that symmetry leaves distinct, and misses further points near the edges by about 1 meV.", "Each mass is that of one parabolic band with as many holes and the same conductivity or Seebeck coefficient.", "While one sign of carrier conducts, the coefficient depends on how the relaxation time changes with energy, and not on its length. The second set of values has scattering in proportion to the density of states, which in doped crystals missed measurements by more, nearly always falling short, and sometimes had the wrong sign.", "The highest power factor is sought among the dopings of 10¹⁷ to 10²¹ per cm³ that give the coefficient the carriers' own sign, and leave the Fermi level within 0.5 eV of the gap.", "Doping only moves the Fermi level in the static crystal's bands, which is crude at 10²¹ per cm³. Phonon drag and polarons are left out, and whether the crystal can be so doped or so heated isn't calculated.", "The remaining notes are on the crystal's structure and ground state.", "The gap in r²SCAN+rVV10 is typically 20 to 30% too narrow, by our tests.", "With spin–orbit coupling a gap in r²SCAN+rVV10 is usually too narrow, so it needn't be nearer the real one than the gap without."], "caution": "Some of these results are doubtful; see the notes after them.", "values": {"net_doping_per_cm3": [1e+18, 1e+19, 1e+20, 1e+21], "seebeck_coefficient_microvolt_per_K": {"300 K": [497, 301, 117, 19], "600 K": [569, 371, 177, 43], "900 K": [612, 414, 219, 73]}, "seebeck_coefficient_with_scattering_by_density_of_states_microvolt_per_K": {"300 K": [448, 256, 95, 1], "600 K": [534, 337, 147, 7], "900 K": [575, 377, 182, 22]}, "seebeck_coefficient_by_axis_microvolt_per_K": {"a": {"300 K": [498, 301, 117, 19], "600 K": [569, 371, 177, 43], "900 K": [612, 414, 219, 73]}, "c": {"300 K": [419, 221, 31, 61], "600 K": [492, 294, 108, 129], "900 K": [572, 375, 200, 177]}}, "conductivity_over_relaxation_time_1e18_per_ohm_m_s": {"300 K": [0.051, 0.51, 4.6, 23], "600 K": [0.043, 0.43, 4.0, 23], "900 K": [0.037, 0.37, 3.5, 22]}, "conductivity_over_relaxation_time_by_axis_1e18_per_ohm_m_s": {"a": {"300 K": [0.076, 0.75, 6.9, 35], "600 K": [0.064, 0.64, 6.0, 34], "900 K": [0.055, 0.55, 5.2, 33]}, "c": {"300 K": [0.00099, 0.009, 0.04, 0.12], "600 K": [0.00044, 0.0042, 0.027, 0.15], "900 K": [0.00028, 0.0027, 0.022, 0.18]}}, "undoped_seebeck_coefficient_microvolt_per_K": {"900 K": -461}, "undoped_seebeck_coefficient_with_scattering_by_density_of_states_microvolt_per_K": {"900 K": -966}, "undoped_seebeck_coefficient_by_axis_microvolt_per_K": {"a": {"900 K": -213}, "c": {"900 K": -1136}}, "undoped_conductivity_over_relaxation_time_1e18_per_ohm_m_s": {"900 K": 4.9e-05}, "undoped_conductivity_over_relaxation_time_by_axis_1e18_per_ohm_m_s": {"a": {"900 K": 5.3e-05}, "c": {"900 K": 3.9e-05}}, "undoped_carriers_of_each_sign_per_cm3": {"900 K": 380000000000000.0}, "fermi_level_below_the_valence_band_top_eV": {"300 K": [-0.09, -0.02, 0.06, 0.33], "600 K": [-0.23, -0.11, 0.03, 0.32], "900 K": [-0.39, -0.21, -0.02, 0.3]}, "conductivity_mass_in_electron_masses": {"300 K": [0.55, 0.56, 0.61, 1.2], "600 K": [0.66, 0.66, 0.71, 1.2], "900 K": [0.77, 0.77, 0.81, 1.3]}, "seebeck_mass_in_electron_masses": {"300 K": [1.0, 1.0, 0.94, 0.63], "600 K": [0.9, 0.89, 0.85, 0.72], "900 K": [0.84, 0.83, 0.81, 0.84]}, "highest_power_factor_over_relaxation_time_1e10_W_per_m_K2_s": {"300 K": 7.0, "600 K": 13, "900 K": 18}, "doping_at_that_power_factor_per_cm3": {"300 K": 5e+19, "600 K": 1e+20, "900 K": 2e+20}, "seebeck_coefficient_at_that_power_factor_microvolt_per_K": {"300 K": 163, "600 K": 174, "900 K": 173}, "gap_of_these_bands_eV": 1.84}, "structure": {"cell": {"a": 4.26, "c": 21.056}, "sites": [["Mg", "3a", 0, 0, 0], ["Mg", "3a", 0, 0, 0.4805], ["Te", "3a", 0, 0, 0.6124], ["S", "3a", 0, 0, 0.1159]], "relaxed_in": "r²SCAN+rVV10", "starting_structure": "a calculated one from the Materials Project"}, "ground_state": {"method": "r²SCAN+rVV10", "program": "dft", "energy_above_hull_meV_per_atom": 97, "magnetic_order": "none"}, "notes_on_the_results": {"notes": ["The bands have a gap of 1.84 eV, against a gap of 2.11 eV without spin–orbit coupling.", "Within 0.3 eV of their top, the valence bands have maxima at Γ (one valley).", "The undoped values hang on the gap, and the coefficient above all on the assumption that electrons and holes have the same relaxation time. At 900 K they hold only for a perfect crystal, since a real one's defects can outnumber so few carriers. At 900 K the coefficient can be tens of μV/K off, since the sums count no state over 18 kT from the Fermi level. At 300 and 600 K the gap is too wide for the sums to give them.", "The values without an axis are for grains of all orientations side by side. It can conduct under 5% as well along c as it does at best, so the coefficient there is of little use.", "The remaining notes are on the crystal's structure and ground state.", "Another structure of this formula, one from Alexandria in space group I-42d, lies 42 meV per atom below the crystal."]}, "run_times": {"this_property": ["r²SCAN single point, 2 runs (4 atoms): 5 s (108 k-points) and 6 s (392 k-points) on 4 vCPUs (AMD EPYC).", "r²SCAN single point with band energies, 2 runs (4 atoms, 108 k-points): 7 s (bands at 3 k-points) and 8 s (bands at 68 k-points) on 4 vCPUs (AMD EPYC).", "r²SCAN+SOC single point with band energies, 3 runs (4 atoms, 108 k-points): from 28 s (bands at 47 k-points) to 34 s (bands at 61 k-points) on 4 vCPUs (Intel Xeon), summing to 91 s.", "BoltzTraP2, band interpolation and Boltzmann transport (4 atoms, 6 bands, 128 irreducible k-points): 5 s on 4 vCPUs (AMD EPYC).", "BoltzTraP2, band interpolation and search for valleys (4 atoms, 6 bands, 128 irreducible k-points): 3 s on 4 vCPUs (Intel Xeon).", "Together these used 8.3 vCPU-minutes."]}}